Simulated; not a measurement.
{"formula": "Na3Tl3CaCl8", "space_group": "R-3m", "property": "relaxed structure and formation energy", "method": {"name": "r²SCAN+rVV10", "program": "our DFT code"}, "notes": ["A learned potential took the relaxation's first steps, and DFT finished it. No distortion of lower symmetry was looked for, except any that an order of spins or orbitals brings, so the crystal may be unstable against one.", "The values with spin–orbit coupling rest on a further run, with no atom moved. All the others leave it out. In our tests on six compounds, our DFT code and VASP differed by 0.01 eV per atom on average in the coupling's effect on the formation energy.", "The hull is built from a list of measured and predicted phases of these elements, in the same method. Most of those were relaxed by a learned potential and then loosely by DFT, which in a few left the potential's cell as it was.", "Without spin–orbit coupling, which lowers free atoms of Tl, Pb, Bi and Po, the cohesive energy is too high.", "A label such as Cl1 counts that element's sites, in the structure's order.", "The formation energy is relative to bcc Na, hcp Tl, fcc Ca and Cl₂ molecules.", "Our list of phases has no other structure of this formula, so none was compared.", "Without spin–orbit coupling, the gap in r²SCAN+rVV10 of a halide of Tl or Pb is typically about 10% too narrow.", "With spin–orbit coupling a gap in r²SCAN+rVV10 is usually too narrow, so it needn't be nearer the real one than the gap without."], "values": {"formation_energy_eV_per_atom": -1.877, "energy_above_hull_meV_per_atom": 36, "cohesive_energy_eV_per_atom": 3.42, "band_gap_eV": 3.26, "gap_is_direct": false, "least_direct_gap_eV": 3.71, "density_g_per_cm3": 3.99, "volume_Å3_per_atom": 27.92, "magnetic_order": "none", "formation_energy_with_spin_orbit_eV_per_atom": -1.841, "band_gap_with_spin_orbit_eV": 3.09, "least_direct_gap_with_spin_orbit_eV": 3.51, "dimensions_of_bonding": 3, "is_polar": false, "nearest_neighbours_Å": {"Ca–Cl": 2.73, "Na–Cl": 2.8, "Tl–Cl": 3.17}, "neighbours": {"Na": "6 Cl (2 at 2.80 and 4 at 2.81 Å) [NaCl₆ octahedron, angles 85 to 95°]", "Tl": "6 Cl (4 at 3.17 and 2 at 3.18 Å) [TlCl₆ octahedron, angles 77 to 103°]", "Ca": "6 Cl at 2.73 Å [CaCl₆ octahedron]", "Cl1": "3 Na at 2.80 Å and 3 Tl at 3.18 Å", "Cl2": "1 Ca at 2.73 Å, 2 Na at 2.81 Å and 2 Tl at 3.17 Å"}, "lowest_mixture_of_other_formulas": [{"formula": "NaCl", "space_group": "Fm-3m", "share_of_atoms": 0.4, "formation_energy_eV_per_atom": -2.147, "structure_is_from": "the Materials Project"}, {"formula": "TlCaCl3", "space_group": "Cmcm", "share_of_atoms": 0.333, "formation_energy_eV_per_atom": -2.191, "structure_is_from": "the Materials Project"}, {"formula": "TlCl", "space_group": "Pm-3m", "share_of_atoms": 0.267, "formation_energy_eV_per_atom": -1.214, "structure_is_from": "the Materials Project"}], "energy_above_that_mixture_meV_per_atom": 36}, "structure": {"cell": {"a": 8.09, "c": 22.17}, "sites": [["Na", "9d", 0.5, 0, 0.5], ["Tl", "9e", 0.5, 0, 0], ["Ca", "3b", 0, 0, 0.5], ["Cl", "6c", 0, 0, 0.2361], ["Cl", "18h", 0.1622, 0.8378, 0.5684]], "relaxed_in": "r²SCAN+rVV10", "before_relaxation": {"source": "a calculated one from the Alexandria database", "space_group": "R-3m", "cell": {"a": 8.359, "c": 22.299}, "sites": [["Na", "9d", 0.5, 0, 0.5], ["Tl", "9e", 0.5, 0, 0], ["Ca", "3b", 0, 0, 0.5], ["Cl", "6c", 0, 0, 0.2367], ["Cl", "18h", 0.1593, 0.8407, 0.568]]}}, "notes_on_the_results": {"notes": ["Through its 6 Cl, Na shares edges with 4 Na, 4 Tl and 2 Ca, and corners with 6 Tl. Through its 6 Cl, Tl shares edges with 4 Na, 4 Tl and 2 Ca, and corners with 6 Na. Through its 6 Cl, Ca shares edges with 6 Na and 6 Tl.", "No moments survive from a start with parallel spins.", "The band gap is indirect, from the zone-boundary point k = (0, 0, 1.5) to Γ. The least direct gap lies at the zone-boundary point k = (0, 0, 1.5). Here k is in the reciprocal axes of the conventional cell."], "on_the_method": {"known_error": "On compounds with a large volume per atom in our tests, it missed measured formation enthalpies by 0.06 eV per atom and volumes by 1.7% on average. Its competing phases and elements may have used any of our builds. Put on one zero, their energies agreed within 0.13 meV per atom in nine of ten, but about one magnetic run in fifty ended in another state."}}, "run_times": {"relaxation_and_ground_state": ["The learned potential PET-MAD, first guess at the structure, which DFT may not use (15 atoms): 15 s on 4 vCPUs (Intel Xeon).", "Our DFT code, r²SCAN+rVV10 single point, 2 runs (15 atoms): 4 s (16 k-points) and 6 s (25 k-points, spin-polarised) on 4 vCPUs (AMD EPYC).", "Our DFT code, r²SCAN+rVV10 relaxation, 2 runs (15 atoms): 9 s (25 k-points, 6 steps) and 13 s (100 k-points, 2 steps) on 16 vCPUs (Intel Xeon).", "Our DFT code, r²SCAN+rVV10 single point with band energies, 2 runs (15 atoms, 25 k-points): 6 s (bands at 24 k-points) and 8 s (bands at 35 k-points) on 16 vCPUs.", "Our DFT code, r²SCAN+rVV10+SOC single point with band energies, 2 runs (15 atoms, 16 k-points): 8 s (with a search for the band edges over many further k-points) and 12 s (bands at 9 k-points) on 16 vCPUs (Intel Xeon).", "Together these used 17 vCPU-minutes."]}}